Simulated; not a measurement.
{"formula": "CePtGe2", "space_group": "Immm", "property": "relaxed structure and formation energy", "method": {"name": "r²SCAN", "program": "dft", "known_error": "On alloys and other crystals with few anions or none in our tests, it missed measured formation enthalpies by 0.05 eV per atom and volumes by 1.5% on average. Its competing phases and elements may have used any of our builds. Put on one zero, their energies agreed within 0.13 meV per atom in nine of ten, but about one magnetic run in fifty ended in another state."}, "notes": ["A learned potential took the relaxation's first steps, and DFT finished it. No distortion of lower symmetry was looked for, except any that an order of spins or orbitals brings, so the crystal may be unstable against one.", "The values with spin–orbit coupling rest on a further run, with no atom moved and the spins started along c. All the others leave it out.", "The hull is built from a list of measured and predicted phases of these elements, in the same method. Most of those were relaxed by a learned potential and then loosely by DFT, which in a few left the potential's cell as it was.", "In our tests the cohesive energies of 22 transition metals missed by 0.4 eV per atom on average, and a compound carries its elements' errors in proportion.", "The states at the Fermi level are averaged over about 0.1 eV.", "A label such as Ce1 counts that element's sites, in the structure's order.", "The formation energy is relative to fcc Ce, fcc Pt and diamond Ge.", "r²SCAN leaves the 4f electron of trivalent Ce at the Fermi level, which can make an insulator a metal. A partly filled 4f shell has several states in r²SCAN, and a calculation can end in one that is up to 0.1 eV per atom above the lowest.", "r²SCAN can give a metal moments that are too large, or that the real one lacks, and can choose the wrong order.", "The moment on Ce is the spin alone, without the orbital moment, which opposes the spin and is usually larger."], "caution": "Some of these results are doubtful; see the notes after them.", "structure": {"cell": {"a": 4.454, "b": 8.802, "c": 16.583}, "sites": [["Ce", "4g", 0, 0.2445, 0], ["Ce", "4i", 0, 0, 0.2037], ["Pt", "8l", 0, 0.2468, 0.3503], ["Ge", "4i", 0, 0, 0.4265], ["Ge", "4j", 0.5, 0, 0.0742], ["Ge", "8l", 0, 0.3491, 0.198]], "relaxed_in": "r²SCAN", "before_relaxation": {"source": "a calculated one from the Materials Project", "space_group": "Immm", "cell": {"a": 4.452, "b": 8.793, "c": 16.578}, "sites": [["Ce", "4g", 0, 0.2469, 0], ["Ce", "4i", 0, 0, 0.2035], ["Pt", "8l", 0, 0.2468, 0.3499], ["Ge", "4i", 0, 0, 0.4266], ["Ge", "4j", 0.5, 0, 0.0744], ["Ge", "8l", 0, 0.3496, 0.1981]]}}, "values": {"formation_energy_eV_per_atom": -0.957, "energy_above_hull_meV_per_atom": 0, "cohesive_energy_eV_per_atom": 5.31, "band_gap_eV": 0.0, "states_at_fermi_level_per_eV_per_atom": 0.54, "unenhanced_sommerfeld_coefficient_mJ_per_K2_per_mol_of_atoms": 1.28, "density_g_per_cm3": 9.82, "volume_Å3_per_atom": 20.32, "magnetic_order": "antiferromagnetic", "kind_of_order_is_decided_in_this_method": false, "net_moment_μB_per_formula_unit": 0.0, "formation_energy_with_spin_orbit_eV_per_atom": -0.95, "band_gap_with_spin_orbit_eV": 0.0, "states_at_fermi_level_with_spin_orbit_per_eV_per_atom": 0.55, "dimensions_of_bonding": 3, "is_polar": false, "nearest_neighbours_Å": {"Ge–Ge": 2.44, "Pt–Ge": 2.51, "Ce–Ge": 3.06}, "neighbours": {"Ce1": "10 Ge (4 at 3.33, 4 at 3.39 and 2 at 3.41 Å) and 4 Pt at 3.34 Å", "Ce2": "8 Ge (4 at 3.06, 2 at 3.07 and 2 at 3.09 Å) and 6 Pt (2 at 3.26 and 4 at 3.28 Å) [1 more Ge at 3.69 Å]", "Pt": "5 Ge (3 at 2.51, 1 at 2.56 and 1 at 2.68 Å) and 5 Ce (1 at 3.26, 2 at 3.28 and 2 at 3.34 Å)", "Ge1": "1 Ge at 2.44 Å, 2 Pt at 2.51 Å and 4 Ce at 3.39 Å [4 more Ge at 3.31 Å]", "Ge2": "1 Ge at 2.46 Å, 2 Pt at 2.56 Å and 6 Ce (2 at 3.09 and 4 at 3.33 Å)", "Ge3": "3 Pt (2 at 2.51 and 1 at 2.68 Å), 1 Ge at 2.66 Å and 4 Ce (2 at 3.06, 1 at 3.07 and 1 at 3.41 Å) [4 more Ge at 3.31 Å]"}, "lowest_mixture_of_other_formulas": [{"formula": "Ce3Pt4Ge6", "space_group": "P2_1/m", "share_of_atoms": 0.65, "formation_energy_eV_per_atom": -0.984, "structure_is_by_analogy": true}, {"formula": "Ce2PtGe3", "space_group": "C2/m", "share_of_atoms": 0.3, "formation_energy_eV_per_atom": -0.997, "structure_is_from": "Alexandria"}, {"formula": "Ge", "share_of_atoms": 0.05}], "energy_above_that_mixture_meV_per_atom": -18}, "notes_on_the_results": {"notes": ["Another structure of this formula, one built by analogy with a form of CeNiGe₂, in space group Cmcm, lies 11 meV per atom above the crystal.", "The relaxed crystal is itself among the listed phases, one from the Materials Project, and the Materials Project or the COD lists a sample in its space group.", "The magnetic order is undecided, since the lowest states are too close to rank with confidence."]}, "run_times": {"relaxation_and_ground_state": ["r²SCAN single point (16 atoms, 40 k-points, spin-polarised): 3.1 min on 4 vCPUs (AMD EPYC).", "r²SCAN single point, 20 runs (spin-polarised): from 55 s to 6.9 min (both of those: 16 atoms, 135 k-points, light settings) on 16 vCPUs (AMD EPYC), summing to 68 min.", "r²SCAN single point (32 atoms, 135 k-points, spin-polarised): 1.9 h on 32 vCPUs (Intel Xeon).", "r²SCAN relaxation, 2 runs (16 atoms, spin-polarised): 3.6 min (135 k-points, 6 steps) and 4.5 min (288 k-points, 4 steps) on 16 vCPUs (AMD EPYC).", "r²SCAN relaxation, 3 runs (32 atoms, spin-polarised): from 3.4 h (80 k-points, 5 steps) to 5.0 h (150 k-points, 4 steps) on 32 vCPUs (Intel Xeon), summing to 13 h.", "r²SCAN single point (16 atoms, 135 k-points, light settings): 20 s on 4 vCPUs (AMD EPYC).", "r²SCAN single point, 10 runs (32 atoms, spin-polarised): from 2.2 min (96 k-points, light settings) to 14 min (150 k-points) on 16 vCPUs (AMD EPYC), summing to 62 min.", "r²SCAN relaxation, 6 runs (32 atoms, spin-polarised): from 7.1 min (80 k-points, 6 steps) to 33 min (150 k-points, 6 steps) on 16 vCPUs (AMD EPYC), summing to 88 min.", "r²SCAN single point with band energies (32 atoms, 150 k-points, bands at 251 k-points, spin-polarised): 4.8 min on 16 vCPUs (AMD EPYC).", "r²SCAN single point with density of states (32 atoms, 36 k-points, 288-point k-mesh for the density of states, spin-polarised): 2.0 min on 16 vCPUs (AMD EPYC).", "r²SCAN+SOC single point with density of states (32 atoms, 36 k-points, 288-point k-mesh for the density of states): 11 min on 16 vCPUs (AMD EPYC).", "Together these used 550 vCPU-hours."]}}